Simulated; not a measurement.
{"formula": "CaIn2O4", "space_group": "Fd-3m", "property": "point defect", "of": {"defect": "Pm on Ca's site"}, "method": {"name": "r²SCAN supercell at one k-point, searched from several starting structures in PBEsol, relaxed in VASP, given its energies by single points in our DFT code, corrected for its size, and set against HSE06's band edges, with the 4f electrons of Pm held in the core, as many as Pm³⁺ has", "program": "VASP 6.6.1 for the supercells' structures, with our DFT code for their energies, our DFT code for the band edges and the permittivity, and pydefect 0.10.1 for the correction", "known_error": "This sort of defect wasn't checked systematically, but donors' levels deeper than 0.1 eV were 0.4 eV from measured ones on average, and anion vacancies' 0.6 eV; any level at which the 4f shell of Pm gains or loses an electron is missing, and so is any charge that needs one; formation energies were 0.5 eV off for Schottky and Frenkel pairs, nearly all in halides, and a like calculation of neutral oxygen vacancies was 0.8 eV off. All those tests but the oxygen vacancies' had VASP's energies for the supercells, and not our DFT code's. The cells weren't relaxed again in our DFT code, which would usually change the energies only slightly."}, "notes": ["Charges from +1 to −1 were calculated, in a supercell of 84 atoms whose images lie 11.4 Å apart. There, at one mean-value k-point, away from Γ, VASP relaxed nine defect structures with PBEsol, and then, with r²SCAN, the best at each charge that the defect held. A relaxation stops, often at its first step in the second functional, once it is predicted to gain under 4 meV more in the first or 8 meV in the second, and that gain is counted. One that runs out of steps may have up to 50 meV left. The size correction (after Kumagai and Oba) uses a static permittivity of 9.3.", "The remaining notes are on the crystal's structure and ground state.", "The gap in r²SCAN is typically 20 to 30% too narrow, by our tests."], "caution": "Some of these results are doubtful; see the notes after them.", "values": {"host_band_gap_eV": 3.56, "stable_charges": [1, 0], "further_charges_may_be_stable": true, "transition_levels": [{"charges": "+1/0", "above_valence_band_eV": 3.51, "below_conduction_band_eV": 0.05, "kind": "shallow donor"}], "formation_energy_with_fermi_level_at_valence_band_top_eV": {"+1": -2.62, "0": 0.89}, "formation_energy_with_fermi_level_in_mid_gap_eV": -0.84, "growth_for_these_energies": {"favours_the_defect": "most", "chemical_potentials_from_elements_at_0_K_eV": {"Pm": -4.68, "Ca": -3.42}, "in_equilibrium_with": ["solid InO from Alexandria", "solid PmInO₃ (structure by analogy)"]}}, "structure": {"origin_choice": 2, "cell": {"a": 9.28}, "sites": [["Ca", "8a", 0.125, 0.125, 0.125], ["In", "16d", 0.5, 0.5, 0.5], ["O", "32e", 0.264, 0.264, 0.264]], "relaxed_in": "r²SCAN", "starting_structure": "a calculated one from the Materials Project"}, "ground_state": {"method": "r²SCAN", "program": "our DFT code", "energy_above_hull_meV_per_atom": 16, "magnetic_order": "none"}, "notes_on_the_results": {"notes": ["Aligned by the mean electrostatic potential, HSE06's valence-band top lies 0.69 eV below r²SCAN's, and its conduction-band bottom 0.23 eV above r²SCAN's, whose gap is 2.64 eV with the supercell's settings. Unless it is said below, a deep level stays put while those edges move, so its depth changes by that edge's shift.", "The formation energies and levels are from single points in our DFT code with r²SCAN, at the same k-point, on the structures that VASP relaxed: the perfect cell's and the defect's at a charge of +1. The elements' energies are our DFT code's too, as the chemical potentials are. The structures, the spins, the orbitals that decide which states count and the band masses are VASP's. So are r²SCAN's own gap and band edges above. Our DFT code holds the 4f electrons of Pm in the core too, with an f projector that was set by agreement with VASP.", "The level (+1/0) is shallow: no deeper state of its electron was found by a search that began in PBEsol, and a hydrogen-like model with a calculated band mass of 0.32 free-electron masses binds it by roughly 0.05 eV.", "At a charge of +1, it has 4 O at 2.21 Å, where Ca had 4 O at 2.23 Å.", "The 4f electrons of Pm are held in the core, so any band edge, level or trapping that they would bring is left out. At a charge of −1 the extra electrons spread widely from each of the search's usual starting structures that settled in PBEsol, whose conduction band lies too low. So three distorted starting structures were relaxed again at a k-point where that band lies 0.86 eV higher. None gave a settled structure with those electrons localised in the gap. A DX centre isn't ruled out.", "O₂ is taken as no richer than at 1000 K and 1 bar, and all else is at 0 K. With the Fermi level less than 2.62 eV above the valence-band top its energy is below zero, so it would form until it had pushed the Fermi level back.", "Only the nearest neighbours are listed, so longer bonds may be left out. HSE06 often makes so wide a gap too narrow, by a few tenths of an eV or, in the widest, by over 2 eV, so levels may lie further from one edge or both than is given, and one just inside the true gap may be missed. The edges' error also passes into the formation energies of charged states, and of those with a shallow or localised carrier.", "The remaining notes are on the crystal's structure and ground state.", "The crystal lies 16 meV per atom above another structure of this formula, one built by analogy with a form of SrIn₂O₄, in space group Pnma."]}, "run_times": {"this_property": ["Our DFT code, r²SCAN single point, 2 runs: 6 s (14 atoms, 4×4×4 k-mesh) and 75 s (84 atoms, 1 k-point) on 4 vCPUs (Intel Xeon).", "Our DFT code, r²SCAN single point (84 atoms, 1 k-point, charged cell): 11 s on 16 vCPUs (Intel Xeon).", "Our DFT code, HSE06 single point with band energies (14 atoms, 4×4×4 k-mesh, bands at 1 k-point): 21 s on 16 vCPUs (Intel Xeon).", "Our DFT code, r²SCAN single point with band energies (14 atoms, 5×5×5 k-mesh, bands at 4 k-points): 4 s on 4 vCPUs (Intel Xeon 6975P-C).", "Our DFT code, r²SCAN DFPT Γ-point phonons, permittivity and Born charges with their ground state (14 atoms, 4×4×4 k-mesh, further k-points of its own for the field's response): 55 s on 4 vCPUs (Intel Xeon 6975P-C).", "pydefect, finite-size charge corrections, 8 runs: 2 to 4 s each on 4 vCPUs (AMD EPYC), summing to 24 s.", "Its runs, timed or not, include those on the perfect crystal, and any on an element, but not those behind its hull of competing phases."]}}